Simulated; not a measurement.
{"formula": "Tl3Hg2ZnF9", "space_group": "P-3m1", "property": "band gap", "method": {"name": "HSE06, without phonons or spin–orbit coupling, but for the values that name the coupling", "program": "dft"}, "notes": ["The change that spin–orbit coupling makes to the gap is from HSE06 made self-consistent with it.", "In our tests on five halides of Tl or Pb, HSE06's gap with the coupling was 0.4 to 1.0 eV narrower than the measured one."], "values": {"band_gap_eV": 4.22, "gap_type": "indirect", "valence_top_at": "M", "conduction_bottom_at": "Γ", "least_direct_gap_eV": 4.27, "least_direct_gap_at": "A", "band_gap_with_spin_orbit_eV": 4.13, "gap_type_with_spin_orbit": "indirect, but nearly direct", "least_direct_gap_with_spin_orbit_eV": 4.16}, "structure": {"cell": {"a": 6.206, "c": 7.53}, "sites": [["Tl", "1a", 0, 0, 0], ["Tl", "2d", "1/3", "2/3", 0.3202], ["Hg", "2d", "1/3", "2/3", 0.8116], ["Zn", "1b", 0, 0, 0.5], ["F", "3e", 0.5, 0, 0], ["F", "6i", 0.1528, 0.8472, 0.655]], "relaxed_in": "r²SCAN", "starting_structure": "a calculated one from the Alexandria database"}, "ground_state": {"method": "r²SCAN", "program": "dft", "energy_above_hull_meV_per_atom": 23, "band_gap_eV": 2.8, "band_gap_with_spin_orbit_eV": 2.72, "magnetic_order": "none"}, "notes_on_the_results": {"on_the_method": {"known_error": "In our tests on ten ionic halides to which it gave 4 to 6 eV, HSE06 was 1.1 to 2.6 eV narrower than the measured band gap."}}, "run_times": {"this_property": ["HSE06 single point with band energies, 2 runs (15 atoms): 13 s (18 k-points, bands at 1 k-point) and 35 s (36 k-points, bands at 2 k-points) on 16 vCPUs (Intel Xeon).", "HSE06+SOC single point with band energies (15 atoms, 18 k-points, bands at 1 k-point): 1.8 min on 16 vCPUs (Intel Xeon).", "Together these used 42 vCPU-minutes."]}}